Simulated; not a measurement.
{"formula": "FeRh3Pt12", "space_group": "P4/mmm", "property": "Bader charges", "method": {"name": "r²SCAN, with Bader's analysis of the density", "program": "our DFT code", "known_error": "In our tests on over 100 crystals, our DFT code's and VASP's mean charges of an element differed by 0.01 e in the median, and by about 0.3 e at most, in perchlorates, where our DFT code's match a calculation with all the electrons."}, "notes": ["Sites are numbered by element in the order of the structure's list, and are given only where an element's atoms differ by 0.05 e or more.", "A Bader charge is not an oxidation state: in a salt it's usually smaller, and in an alloy it also counts how the atoms share the space.", "Our own script averages the atoms' charges, and gives any maximum of the density on a bond between two like atoms of a non-metal or metalloid to those atoms.", "Electrons between the atoms, as in an electride, count as an atom's unless the density has a maximum there.", "The values leave out spin–orbit coupling.", "The remaining notes are on the crystal's structure and ground state.", "r²SCAN puts the magnetic metals Cr, Fe and Co too low in energy beside many of their compounds, so one that has been made can seem unstable, most of all where that element is among its competing phases.", "r²SCAN can give a metal moments that are too large, or that the real one lacks, and can choose the wrong order."], "caution": "The crystal's structure or ground state is in some doubt; see the notes after the results.", "values": {"mean_charges_e": {"Fe": 1.05, "Rh": 0.27, "Pt": -0.15}, "charges_of_unlike_sites_e": {"Pt1": -0.28, "Pt2": -0.08, "Pt3": -0.12, "Pt4": -0.22, "Pt5": -0.09}, "mean_basin_volumes_Å3": {"Fe": 9.4, "Rh": 13.5, "Pt": 15.7}}, "structure": {"cell": {"a": 3.905, "c": 15.616}, "sites": [["Fe", "1a", 0, 0, 0], ["Rh", "1b", 0, 0, 0.5], ["Rh", "2g", 0, 0, 0.2514], ["Pt", "1c", 0.5, 0.5, 0], ["Pt", "1d", 0.5, 0.5, 0.5], ["Pt", "2h", 0.5, 0.5, 0.248], ["Pt", "4i", 0, 0.5, 0.122], ["Pt", "4i", 0, 0.5, 0.3747]], "relaxed_in": "r²SCAN", "starting_structure": "a calculated one from the Alexandria database"}, "ground_state": {"method": "r²SCAN", "program": "our DFT code", "energy_above_hull_meV_per_atom": 21, "magnetic_order": "ferromagnetic"}, "notes_on_the_results": {"notes": ["The remaining notes are on the crystal's structure and ground state.", "The ground state leaves out spin–orbit coupling, which is strong on Rh, and can change or remove the moments, and with them the order and any gap.", "A further run with spin–orbit coupling ended with markedly other moments than the ground state's, which may or may not be the coupling's doing."]}, "run_times": {"this_property": ["Our DFT code, r²SCAN single point with Bader charges (16 atoms, 1,152 k-points, spin-polarised): 3.6 min on 16 vCPUs (Intel Xeon)."]}}